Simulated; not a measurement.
{"formula": "BaCu2Al5", "space_group": "Immm", "property": "plasma frequency and Fermi velocity", "method": {"name": "r²SCAN", "program": "The DFT code and BoltzTraP2 26.3.1", "known_error": "In our tests on 28 metals, its plasma frequencies missed the measured ones by 13% in the median and were mostly too high, most of all in the magnets Fe and FeSn, at 1.7 and 2.6 times the measured."}, "notes": ["BoltzTraP2 interpolated the bands from 645 irreducible k-points. The sums over the Fermi surface are at 300 K, without spin–orbit coupling. The plasma frequency is Drude's, unscreened. All electrons are taken to have one mean free path λ, which isn't calculated. Correlations that make electrons heavier are left out."], "structure": {"cell": {"a": 4.109, "b": 7.247, "c": 10.049}, "sites": [["Ba", "2a", 0, 0, 0], ["Cu", "4j", 0.5, 0, 0.2649], ["Al", "2d", 0.5, 0, 0.5], ["Al", "8l", 0, 0.1846, 0.3416]], "relaxed_in": "r²SCAN", "starting_structure": "a calculated one from the Alexandria database"}, "values": {"plasma_frequency_eV": 4.66, "rms_fermi_velocity_1e5_m_per_s": 8.0, "resistivity_times_mean_free_path_1e-16_ohm_m2": 19.0, "lowest_plasma_frequency_eV": 4.0, "highest_plasma_frequency_eV": 5.6, "resistivity_times_mean_free_path_along_best_axis_1e-16_ohm_m2": 14.0, "resistivity_times_mean_free_path_along_worst_axis_1e-16_ohm_m2": 24.5}, "ground_state": {"method": "r²SCAN", "program": "dft", "energy_above_hull_meV_per_atom": 0, "magnetic_order": "none"}, "notes_on_the_results": {"notes": ["The plasma frequency is 5.60 eV along a, 4.23 along b and 4.00 along c, with a root mean square of 4.66. On their own k-mesh, these sums have 0.24 states per eV and atom at the Fermi level.", "The resistivity times λ is 14.0 × 10⁻¹⁶ Ω m² along a, 21.9 along b and 24.5 along c, with a harmonic mean of 19.0."]}, "run_times": {"this_property": ["r²SCAN single point with band energies (8 atoms, 288 k-points, bands at 98 k-points): 20 s on 4 vCPUs (AMD EPYC).", "r²SCAN single point with band energies, 4 runs (8 atoms, 288 k-points): from 11 s (bands at 244 k-points) to 35 s (bands at 645 k-points) on 16 vCPUs (AMD EPYC), summing to 79 s.", "BoltzTraP2, band interpolation and Boltzmann transport, 3 runs (8 atoms): from 9 s (4 bands, 98 irreducible k-points) to 12 s (5 bands, 244 irreducible k-points) on 4 vCPUs (AMD EPYC), summing to 31 s.", "Together these used 24 vCPU-minutes."]}}